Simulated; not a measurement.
{"series": "A free film of polar orthorhombic (Pca2₁) HfO2 with (011) faces, 8 layers of cations thick, at -3% biaxial strain", "what_changes": "what cancels the polarisation's bound charge", "about": "These values are gathered from the members' own records, and the series may have further members that aren't given here. A pair of members is compared in the methods that have both. The methods disagree on it if two put it in opposite orders, each by more than any stated margin, and it's otherwise too close to tell if one is within that margin. Signs are counted likewise. A percentage is null where the mean size is within the margin. Agreement between methods doesn't show that they're right.", "quantities": [{"quantity": "the film's gap, in eV", "methods_and_checks": [{"for": ["nothing"], "about": "Single points, in VASP unless another code is named, on r²SCAN+rVV10 structures that the learned potential PET-MAD searched, at 0 K with static nuclei. One-shot HSE06 is HSE06's energy and levels on r²SCAN+rVV10's orbitals, without self-consistency. The crystals' ionisation energies in HSE06, one-shot or self-consistent, against 9 from photoemission on oxides and GaN: 7% off on average (our mark is 10%), and 3 are too large in size; the changes between them are 71% off (mark 50%), and 24 of 27 go the right way. This missed our marks. A search with twice the effort, from another seed, found a lower form, by over 0.02 J/m², in 0 of 40 bare films that keep their phase. The largest gain was 0.00 J/m², or 0% of their mean surface energy. The records give the forms so found, but a film with no such start may have missed as much. One-shot gaps are wider than self-consistent ones by 10% in TiO2, 32% in CeO2, and within 5% of them in our other compounds that had both."}, {"for": ["1 × (OH⁻ added on the polarisation's positive face and H⁺ added on its negative one)"], "about": "Single points, in VASP unless another code is named, on r²SCAN+rVV10 structures that the learned potential PET-MAD searched, at 0 K with static nuclei. One-shot HSE06 is HSE06's energy and levels on r²SCAN+rVV10's orbitals, without self-consistency. The crystals' ionisation energies in HSE06, one-shot or self-consistent, against 9 from photoemission on oxides and GaN: 7% off on average (our mark is 10%), and 3 are too large in size; the changes between them are 71% off (mark 50%), and 24 of 27 go the right way. This missed our marks. A search with twice the effort, from another seed, found a lower form, by over 0.02 J/m², in 3 of 34 films with an ending or moved ions that keep their phase. The largest gain was 0.09 J/m², or 8% of their mean surface energy. The records give the forms so found, but a film with no such start may have missed as much. With hydrogen on the faces, the levels depend on which of several nearly tied arrangements is lowest. In 33 of our first 94 watered films with several forms, those within 0.1 eV of each other differed by over 0.5 eV in the vacuum's step, and by up to 1.9 eV, or 30% of an ionisation energy. One-shot gaps are wider than self-consistent ones by 10% in TiO2, 32% in CeO2, and within 5% of them in our other compounds that had both."}], "members": [{"member": "nothing", "note": "A film that we count as having left this phase is 0.83 J/m² lower in r²SCAN+rVV10. Its faces have over 11 μC/cm² of uncancelled charge. Any faces with which it leaves its phase are passed over, so its faces needn't be those that it has at other thicknesses.", "r²SCAN+rVV10": 1.89, "one-shot HSE06": 3.11, "HSE06": 2.86}, {"member": "1 × (OH⁻ added on the polarisation's positive face and H⁺ added on its negative one)", "note": "A film that we count as having left this phase is 0.03 J/m² lower in r²SCAN+rVV10. The bare film that its change counts from is only metastable, 0.83 J/m² over one that has left the phase, in r²SCAN+rVV10.", "r²SCAN+rVV10": 4.33, "one-shot HSE06": 5.55, "HSE06": 5.44}], "agreement": {"margin": 0.05, "all methods": {"on_each_member's_sign": {"agree": 2, "disagree": 0}, "on_each_pair's_order": {"agree": 1, "disagree": 0}}, "one-shot HSE06 against r²SCAN+rVV10": {"on_each_member's_sign": {"agree": 2, "disagree": 0}, "on_each_pair's_order": {"agree": 1, "disagree": 0}, "mean_difference": 1.22, "mean_absolute_difference_as_percent_of_the_mean_size": 39.2, "mean_absolute_difference_in_changes_between_members_as_percent_of_their_mean_size": 0.0}, "HSE06 against r²SCAN+rVV10": {"on_each_member's_sign": {"agree": 2, "disagree": 0}, "on_each_pair's_order": {"agree": 1, "disagree": 0}, "mean_difference": 1.04, "mean_absolute_difference_as_percent_of_the_mean_size": 33.4, "mean_absolute_difference_in_changes_between_members_as_percent_of_their_mean_size": 5.7}}}, {"quantity": "the vacuum's level beside the polarisation's negative face, over that beside its positive one, in eV", "methods_and_checks": [{"for": ["nothing"], "about": "Single points, in VASP unless another code is named, on r²SCAN+rVV10 structures that the learned potential PET-MAD searched, at 0 K with static nuclei. One-shot HSE06 is HSE06's energy and levels on r²SCAN+rVV10's orbitals, without self-consistency. It hasn't been checked against measurements. A search with twice the effort, from another seed, found a lower form, by over 0.02 J/m², in 0 of 40 bare films that keep their phase. The largest gain was 0.00 J/m², or 0% of their mean surface energy. The records give the forms so found, but a film with no such start may have missed as much."}, {"for": ["1 × (OH⁻ added on the polarisation's positive face and H⁺ added on its negative one)"], "about": "Single points, in VASP unless another code is named, on r²SCAN+rVV10 structures that the learned potential PET-MAD searched, at 0 K with static nuclei. One-shot HSE06 is HSE06's energy and levels on r²SCAN+rVV10's orbitals, without self-consistency. It hasn't been checked against measurements. A search with twice the effort, from another seed, found a lower form, by over 0.02 J/m², in 3 of 34 films with an ending or moved ions that keep their phase. The largest gain was 0.09 J/m², or 8% of their mean surface energy. The records give the forms so found, but a film with no such start may have missed as much. With hydrogen on the faces, the levels depend on which of several nearly tied arrangements is lowest. In 33 of our first 94 watered films with several forms, those within 0.1 eV of each other differed by over 0.5 eV in the vacuum's step, and by up to 1.9 eV, or 30% of an ionisation energy."}], "members": [{"member": "nothing", "note": "A film that we count as having left this phase is 0.83 J/m² lower in r²SCAN+rVV10. Its faces have over 11 μC/cm² of uncancelled charge. Any faces with which it leaves its phase are passed over, so its faces needn't be those that it has at other thicknesses.", "r²SCAN+rVV10": 1.51, "r²SCAN": 1.51, "PBEsol": 1.26, "LDA": 1.25}, {"member": "1 × (OH⁻ added on the polarisation's positive face and H⁺ added on its negative one)", "note": "A film that we count as having left this phase is 0.03 J/m² lower in r²SCAN+rVV10. The bare film that its change counts from is only metastable, 0.83 J/m² over one that has left the phase, in r²SCAN+rVV10.", "r²SCAN+rVV10": -0.67, "r²SCAN": -0.69, "PBEsol": -0.57, "LDA": -0.5}], "agreement": {"margin": 0.05, "all methods": {"on_each_member's_sign": {"agree": 2, "disagree": 0}, "on_each_pair's_order": {"agree": 1, "disagree": 0}}, "r²SCAN against r²SCAN+rVV10": {"on_each_member's_sign": {"agree": 2, "disagree": 0}, "on_each_pair's_order": {"agree": 1, "disagree": 0}, "mean_difference": -0.01, "mean_absolute_difference_as_percent_of_the_mean_size": 0.9, "mean_absolute_difference_in_changes_between_members_as_percent_of_their_mean_size": 0.9}, "PBEsol against r²SCAN+rVV10": {"on_each_member's_sign": {"agree": 2, "disagree": 0}, "on_each_pair's_order": {"agree": 1, "disagree": 0}, "mean_difference": -0.075, "mean_absolute_difference_as_percent_of_the_mean_size": 16.1, "mean_absolute_difference_in_changes_between_members_as_percent_of_their_mean_size": 16.1}, "LDA against r²SCAN+rVV10": {"on_each_member's_sign": {"agree": 2, "disagree": 0}, "on_each_pair's_order": {"agree": 1, "disagree": 0}, "mean_difference": -0.045, "mean_absolute_difference_as_percent_of_the_mean_size": 19.7, "mean_absolute_difference_in_changes_between_members_as_percent_of_their_mean_size": 19.7}}}, {"quantity": "the polar shift in the film's middle, as a percentage of the crystal's", "methods_and_checks": [{"for": ["nothing"], "about": "Single points, in VASP unless another code is named, on r²SCAN+rVV10 structures that the learned potential PET-MAD searched, at 0 K with static nuclei. One-shot HSE06 is HSE06's energy and levels on r²SCAN+rVV10's orbitals, without self-consistency. It hasn't been checked against measurements. A search with twice the effort, from another seed, found a lower form, by over 0.02 J/m², in 0 of 40 bare films that keep their phase. The largest gain was 0.00 J/m², or 0% of their mean surface energy. The records give the forms so found, but a film with no such start may have missed as much."}, {"for": ["1 × (OH⁻ added on the polarisation's positive face and H⁺ added on its negative one)"], "about": "Single points, in VASP unless another code is named, on r²SCAN+rVV10 structures that the learned potential PET-MAD searched, at 0 K with static nuclei. One-shot HSE06 is HSE06's energy and levels on r²SCAN+rVV10's orbitals, without self-consistency. It hasn't been checked against measurements. A search with twice the effort, from another seed, found a lower form, by over 0.02 J/m², in 3 of 34 films with an ending or moved ions that keep their phase. The largest gain was 0.09 J/m², or 8% of their mean surface energy. The records give the forms so found, but a film with no such start may have missed as much. With hydrogen on the faces, the levels depend on which of several nearly tied arrangements is lowest. In 33 of our first 94 watered films with several forms, those within 0.1 eV of each other differed by over 0.5 eV in the vacuum's step, and by up to 1.9 eV, or 30% of an ionisation energy."}], "members": [{"member": "nothing", "note": "A film that we count as having left this phase is 0.83 J/m² lower in r²SCAN+rVV10. Its faces have over 11 μC/cm² of uncancelled charge. Any faces with which it leaves its phase are passed over, so its faces needn't be those that it has at other thicknesses.", "r²SCAN+rVV10": 68.0}, {"member": "1 × (OH⁻ added on the polarisation's positive face and H⁺ added on its negative one)", "note": "A film that we count as having left this phase is 0.03 J/m² lower in r²SCAN+rVV10. The bare film that its change counts from is only metastable, 0.83 J/m² over one that has left the phase, in r²SCAN+rVV10.", "r²SCAN+rVV10": 103.0}]}]}